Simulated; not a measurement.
{"formula": "CuAgZn2", "space_group": "P4/mmm", "property": "orbital make-up of the electronic states", "method": {"name": "r²SCAN, with Löwdin's projections of the states", "program": "our DFT code", "known_error": "In our tests on 61 crystals, our DFT code and VASP agreed within 0.05 eV on a centre and 1 point on a share nine times in ten, but another choice of orbitals often changes a share by 10 to 60% of itself, and typically moves a centre by 0.1 eV, or by 0.3 for an early metal's d and 0.7 for a metal's p."}, "notes": ["Our DFT code projects the states on free atoms' orbitals, made orthogonal by Löwdin's method, and our own script averages over energy, so counts and shares are approximate.", "A shell's centre is the mean energy of the middle 80% of its filled states, over all its element's atoms, and its marks are the means around their 10% and 90% points. Its count includes its share of the bonds, so a formally empty shell has one too.", "In our tests against measurement (in arXiv:1505.05245 and arXiv:2007.11150), r²SCAN put the d states of Zn and Cd 1.6 to 3.2 eV too high.", "Energies are from the Fermi level, and states are counted down to −12 eV, or −17 for Zn 3d. A shell may have gaps between its marks, so its centre is a mean and needn't be a level. Weight in a distant band can pull a mark far out, and the centre too.", "Densities of states are of both spins, and are converged to about 5%, except beside narrow peaks and in dips. Those at the Fermi level are averaged over about 0.1 eV, so beside a steep edge they take in its tail."], "caution": "Some of these results are doubtful; see the notes after them.", "values": {"filled_shells": {"Cu 3d": {"electrons_per_atom": 9.8, "centre_eV": -3.16, "lower_mark_eV": -4.2, "upper_mark_eV": -2.6}, "Ag 4d": {"electrons_per_atom": 9.8, "centre_eV": -5.7, "lower_mark_eV": -7.3, "upper_mark_eV": -4.3}, "Zn 3d": {"electrons_per_atom": 10.0, "centre_eV": -7.83, "lower_mark_eV": -8.2, "upper_mark_eV": -7.0}}, "states_at_the_fermi_level_per_eV_per_atom": 0.24, "mean_states_per_eV_per_atom_in_ranges_from_the_fermi_level": {"−1.5 to 0 eV": 0.29, "−0.3 to 0 eV": 0.25, "0 to 0.3 eV": 0.24, "0 to 1.5 eV": 0.21}, "shares_at_the_fermi_level_percent": {"Cu 3d": 7, "Ag 4d": 4, "Zn 3d": 1, "the rest": 88}, "states_at_the_fermi_level_per_eV_per_atom_of_its_element": {"Cu 3d": 0.068, "Ag 4d": 0.037, "Zn 3d": 0.005}}, "structure": {"cell": {"a": 3.979, "c": 3.547}, "sites": [["Cu", "1a", 0, 0, 0], ["Ag", "1c", 0.5, 0.5, 0], ["Zn", "2e", 0, 0.5, 0.5]], "relaxed_in": "r²SCAN", "starting_structure": "a calculated one from the Alexandria database"}, "ground_state": {"method": "r²SCAN", "program": "our DFT code", "energy_above_hull_meV_per_atom": 67, "magnetic_order": "none"}, "notes_on_the_results": {"notes": ["Within 1.5 eV of the Fermi level the density of states, per eV and atom and averaged over about 0.1 eV, is highest (0.35) at −1.45 eV. Within 1.5 eV of the Fermi level it is lowest (0.19) at +1.15 eV.", "The rest of the states lies in shells that aren't named, such as most elements' outer s, or in no orbital, as between the atoms. At the Fermi level it is so large that the named shells are a poor description. Most metals' empty p shells aren't projected on, so their neighbours' counts and shares take in part of that weight.", "The remaining notes are on the crystal's structure and ground state.", "Another structure of this formula, one from Alexandria in space group P4/mmm too but with its atoms arranged differently, lies 43 meV per atom below the crystal."]}, "run_times": {"this_property": ["Our DFT code, r²SCAN single point with density of states (4 atoms, 810 k-points, 5,491-point k-mesh for the density of states): 18 s on 4 vCPUs (Intel Xeon)."]}}